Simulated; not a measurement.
{"formula": "V4Pd5", "space_group": "I4/mmm", "property": "Bader charges", "method": {"name": "r²SCAN, with Bader's analysis of the density", "program": "our DFT code", "known_error": "In our tests on over 100 crystals, our DFT code's and VASP's mean charges of an element differed by 0.01 e in the median, and by about 0.3 e at most, in perchlorates, where our DFT code's match a calculation with all the electrons."}, "notes": ["Sites are numbered by element in the order of the structure's list, and are given only where an element's atoms differ by 0.05 e or more.", "A Bader charge is not an oxidation state: in a salt it's usually smaller, and in an alloy it also counts how the atoms share the space.", "Our own script averages the atoms' charges, and gives any maximum of the density on a bond between two like atoms of a non-metal or metalloid to those atoms.", "Electrons between the atoms, as in an electride, count as an atom's unless the density has a maximum there.", "The remaining notes are on the crystal's structure and ground state.", "r²SCAN can give a metal moments that are too large, or that the real one lacks, and can choose the wrong order.", "r²SCAN's large moments on V made several metals' volumes over 5% too large in our tests."], "caution": "The crystal's structure or ground state is in some doubt; see the notes after the results.", "values": {"mean_charges_e": {"V": 0.77, "Pd": -0.62}, "charges_of_unlike_sites_e": {"Pd1": -0.43, "Pd2": -0.67}, "mean_basin_volumes_Å3": {"V": 11.6, "Pd": 16.7}}, "structure": {"cell": {"a": 8.263, "c": 3.806}, "sites": [["V", "8i", 0.3355, 0, 0], ["Pd", "2a", 0, 0, 0], ["Pd", "8h", 0.3318, 0.3318, 0]], "relaxed_in": "r²SCAN", "starting_structure": "a calculated one from the Alexandria database"}, "ground_state": {"method": "r²SCAN", "program": "our DFT code", "energy_above_hull_meV_per_atom": 42, "magnetic_order": "antiferromagnetic"}, "notes_on_the_results": {"notes": ["The remaining notes are on the crystal's structure and ground state.", "A non-collinear magnetic order, of which none was calculated, is likely to be lower.", "In its magnetic order, a distortion shifts atoms by up to 0.02 Å, which is averaged out in the structure that is given."]}, "run_times": {"this_property": ["Our DFT code, r²SCAN single point with Bader charges (18 atoms, 324 k-points, spin-polarised): 1.7 min on 16 vCPUs (AMD EPYC)."]}}